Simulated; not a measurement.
{"formula": "Sc8RhIn3", "space_group": "P6_3mc", "property": "optical response and colour of a metal", "method": {"name": "r²SCAN", "program": "dft", "known_error": "In our tests on 21 metals, its reflectance near 633 nm missed the measured one by 4 percentage points in the median, but by 19 to 28 in copper, TiN and AuAl₂, and in an earlier test by 38 in VN."}, "notes": ["The spectrum is that of independent particles, without local fields or spin–orbit coupling. The free electrons' damping isn't calculated, but taken as 0.1 eV. The transitions between bands are smeared by 0.1 eV, and their lifetimes, which would smooth peaks and dips, are left out.", "A reflectance is a flat surface's at normal incidence, and the colour is that of its mirror reflection in daylight. They and ε are means over polarisations. The film is free-standing and has that mean ε, and the sunlight is AM1.5G. The sphere is far smaller than the wavelength, and a value for a range is a mean over photon energy.", "The lowest plasmon is taken as the first energy at which ε₁ rises through zero with an ε₂ under 2, or under 5 if that zero is sharp. The strongest peak of energy loss can lie far higher. Over 8 eV ε₁ often grazes zero, so the plasmon can be many eV wide, and another zero could have counted. Its energy hasn't been tested against measurement."], "values": {"unscreened_plasma_energy_of_free_electrons_eV": 1.0, "least_unscreened_plasma_energy_over_polarisations_eV": 0.84, "polarisation_of_plasmon_and_onset": "across c", "lowest_plasmon_eV": 12.89, "interband_onset_eV": null, "reflectance_percent": {"450 nm": 45, "550 nm": 51, "633 nm": 54, "650 nm": 53}, "permittivity_at_633_nm": {"ε1": -0.63, "ε2": 19}, "interband_ε2": {"0.5 eV": 54, "0.75 eV": 37, "1 eV": 32, "1.25 eV": 39, "1.5 eV": 27, "2 eV": 19, "3 eV": 11, "5 eV": 7.5}, "plasmonic_quality_−ε1/ε2_at_633_nm": 0.03, "colour_CIELAB": {"L*": 77, "a*": 1, "b*": 6, "C*": 6}, "sunlight_absorbed_by_an_opaque_piece_percent": 46, "daylight_through_a_10_nm_film_percent": 29, "width_of_hyperbolic_range_eV": 0.0, "absorption_of_a_small_sphere_in_water_um2_per_um3": {"400 to 700 nm": 18, "700 to 1350 nm": 4.6}, "mean_interband_ε2_from_800_to_2500_nm": 36}, "structure": {"cell": {"a": 9.783, "c": 6.487}, "sites": [["Sc", "2a", 0, 0, 0], ["Sc", "2b", "1/3", "2/3", 0.1139], ["Sc", "6c", 0.1773, 0.8227, 0.7744], ["Sc", "6c", 0.4722, 0.5278, 0.4912], ["Rh", "2b", "1/3", "2/3", 0.7132], ["In", "6c", 0.1634, 0.8366, 0.2458]], "relaxed_in": "r²SCAN", "starting_structure": "a guess, made by putting other elements into another crystal's structure, and relaxing or resizing it with learned potentials"}, "ground_state": {"method": "r²SCAN", "program": "dft", "energy_above_hull_meV_per_atom": 0, "magnetic_order": "none"}, "notes_on_the_results": {"notes": ["The free electrons' plasma energy is 1.00 eV (1.1 across c and 0.8 along c). The plasmon is given for light polarised across c, where the crystal conducts best. That polarisation's ε₁ first rises through zero at 2.51 eV, but with an ε₂ of 12 that is too damped to count as a plasmon. The lowest zero that is sharp, or has little loss, is the plasmon at 12.89 eV.", "Up to 8 eV, the mean ε₂ of the transitions between bands has local peaks of 56 at 0.4 eV, 39 at 1.2 eV and 9.2 at 5.5 eV. For light polarised across c, the ε₂ of the transitions between bands is already over 1 at 0.3 eV, the lowest energy that is looked at, so no onset is given. A clear window, in which it stays under 1 just above the plasmon, is looked for only where the plasmon lies under 5 eV.", "At 633 nm, by axis, ε is −1.2 + 20i across c and 0.44 + 17i along c. Depending on the polarisation, it reflects 55% across c and 51% along c, a contrast of 4 points.", "The absorption of a small sphere of it in water has no strong, clear peak between 0.5 and 5 eV, but rises to 63 μm² per μm³ by 5 eV. The sphere's plasmon needs ε₁ near −3.5 and a small ε₂.", "From 1.33 eV to 1.63 eV, ε₁ is negative for one polarisation and positive for another, and that is the widest of several such stretches. But to count as hyperbolic it has to be larger in size than ε₂ in both, and no such range is 0.05 eV wide. Within that stretch it comes nearest at 1.37 eV, where ε is 3.6 + 31i across c and −5.4 + 42i along c."]}, "run_times": {"this_property": ["r²SCAN single point with independent-particle optics (24 atoms, 175 k-points, 387 bands, k·p interpolation between the k-points): 2.9 min on 16 vCPUs (Intel Xeon)."]}}